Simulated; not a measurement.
{"formula": "Mg2NbIr5B2", "space_group": "P4/mbm", "property": "plasma frequency and Fermi velocity", "method": {"name": "r²SCAN", "program": "The DFT code and BoltzTraP2 26.3.1", "known_error": "In our tests on 28 metals, its plasma frequencies missed the measured ones by 13% in the median and were mostly too high, most of all in the magnets Fe and FeSn, at 1.7 and 2.6 times the measured."}, "notes": ["BoltzTraP2 interpolated the bands from 215 irreducible k-points. The sums over the Fermi surface are at 300 K, without spin–orbit coupling. The plasma frequency is Drude's, unscreened. All electrons are taken to have one mean free path λ, which isn't calculated. Correlations that make electrons heavier are left out."], "structure": {"cell": {"a": 9.585, "c": 2.96}, "sites": [["Mg", "4g", 0.1774, 0.6774, 0], ["Nb", "2a", 0, 0, 0], ["Ir", "2c", 0, 0.5, 0.5], ["Ir", "8j", 0.0716, 0.2205, 0.5], ["B", "4g", 0.3792, 0.8792, 0]], "relaxed_in": "r²SCAN", "starting_structure": "a calculated one from the Alexandria database"}, "values": {"plasma_frequency_eV": 3.52, "rms_fermi_velocity_1e5_m_per_s": 4.62, "resistivity_times_mean_free_path_1e-16_ohm_m2": 22.0, "lowest_plasma_frequency_eV": 2.96, "highest_plasma_frequency_eV": 4.42, "resistivity_times_mean_free_path_along_best_axis_1e-16_ohm_m2": 12.6, "resistivity_times_mean_free_path_along_worst_axis_1e-16_ohm_m2": 35.2}, "ground_state": {"method": "r²SCAN", "program": "dft", "energy_above_hull_meV_per_atom": 62, "magnetic_order": "none"}, "notes_on_the_results": {"notes": ["The plasma frequency is 2.96 eV in the ab plane and 4.42 along c, with a root mean square of 3.52. On their own k-mesh, these sums have 0.30 states per eV and atom at the Fermi level.", "The resistivity times λ is 35.2 × 10⁻¹⁶ Ω m² in the ab plane and 12.6 along c, with a harmonic mean of 22.0."]}, "run_times": {"this_property": ["r²SCAN single point with band energies, 5 runs (20 atoms, 144 k-points): from 17 s (bands at 96 k-points) to 99 s (bands at 320 k-points) on 16 vCPUs (Intel Xeon), summing to 3.7 min.", "BoltzTraP2, band interpolation and Boltzmann transport, 3 runs (20 atoms, 10 bands): from 3 s (42 irreducible k-points) to 6 s (215 irreducible k-points) on 4 vCPUs (AMD EPYC), summing to 14 s.", "Together these used 60 vCPU-minutes."]}}